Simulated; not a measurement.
{"material": "Rh₂P on 6H-SiC(0001)", "family": "contacts to silicon carbide", "design": {"semiconductor": "6H-SiC", "face": "(0001)", "contact": "Rh2P"}, "name": "Rh₂P on 6H-SiC(0001)", "semiconductor": "6H-SiC", "semiconductor_face": "(0001)", "contact": "Rh2P", "contact_structure": "relaxed from COD 1539071", "contact_space_group": "Fm-3m", "spin": "none, so any magnetic order is left out", "terminating_element": null, "segregated_element": null, "method": "Periodic cells of alternating semiconductor and contact, each with two interfaces and its own orientation of the contact, which takes the strain. The learned potential PET-MAD chose each cell's endings and arrangement. Our DFT code then relaxed all but the semiconductor's middle in r²SCAN (PAW, 480 eV). A barrier joins r²SCAN's Fermi level to the bulk's HSE06 band edges through the electrostatic potential in that middle, with spin–orbit coupling in the valence edge. It is the named face's, and the interface energy is the mean of that face's and the opposite one's. The interface energy is against the bulk semiconductor and the strained contact, whose strain energy is the learned potential's, at the chemical potentials given, which are in the middle of any range that is left free, and against the pure element for any added atoms. That with no reservoir has each cell at the potentials that favour it least, of those that the two crystals allow. A relaxation has settled once its forces are under 0.12 eV/Å and the next step promises under 0.03 eV, or once they are under 0.35 eV/Å and two steps have gained under 0.03 eV.", "check_against_measurements": {"summary": "This method failed its comparison with measurements on such contacts. Against 8 published barriers of cleanly laid or reacted contacts on bare 6H-SiC, it was 0.39 eV off (root mean square), and 0.18 eV too high on average. Seven more, on oxygen-covered 3C-SiC, were 0.71 eV too low. Over all 15, the difference between two contacts was 0.51 eV off, which is worse than the 0.41 eV of predicting none, and had the right sign in only 12 of 23 pairs that differ by 0.2 eV or more. Most compounds, and interface energies, are unchecked. The calculated gaps are 0.11 to 0.14 eV under the measured ones in Hara's thesis (Kyoto University). So these values are this method's, and aren't known to be a real contact's.", "properties": {}}, "notes": ["on this polar face the barrier is rough, as the potential's slope in the semiconductor's middle is followed in a straight line to the face", "every interface is clean and at 0 K; the search lets the outer 3 to 4 Å of each crystal mix, which for a reactive metal can take up most or all of the contact, as that may be only 11 Å thick", "the search is short and can miss the lowest arrangement, and the barriers have no image lowering or band bending", "the k-mesh is shifted to leave out the zone's centre, so states at a band's very edge aren't sampled; a negative barrier means that the Fermi level lies in the band, and its size is rough", "VASP supplied the band edges' small steps from the k-mesh to the true extrema, and the spin–orbit shift", "the search could add or remove outer atoms, so the element that meets the contact needn't be the one that usually ends this face"], "electron_barrier_eV": 0.86, "hole_barrier_eV": 2.05, "hse06_band_gap_eV": 2.91, "interface_energy_J_per_m2": 1.4, "interface_energy_with_no_reservoir_J_per_m2": 2.11, "values_are": "means over the cells", "cells_without_a_result": 0, "barrier_standard_error_eV": 0.22, "barrier_standard_error_is": "from these cells' scatter", "chemical_potentials_against_the_elements_eV": {"Si": -0.36, "C": -0.36, "Rh": -0.63, "P": -1.27}, "cells": [{"contact_face": "(100)", "contact_strains_percent": [0.6, -3.2], "area_angstrom2": 73.8, "formula": "C81P20Rh48Si90", "electron_barrier_eV": 0.64, "hole_barrier_eV": 2.27, "interface_energy_J_per_m2": 1.43, "rough_electron_barrier_at_the_opposite_face_eV": 0.61, "k_mesh": [6, 2, 1], "largest_force_eV_per_angstrom": 0.119, "relaxation_settled": true, "thickest_mixed_layer_angstrom": 0.0, "contact_atoms": 68, "contact_atoms_over_3.6_angstrom_from_the_semiconductors": 41, "structure_from_the_learned_potential": {"lattice_angstrom": [[0.0, 5.329, 0.0], [-13.845, -2.664, 0.0], [1.187, 2.682, 37.159]], "species": ["Rh", "Rh", "Rh", "Rh", "Rh", "Rh", "Rh", "Rh", "Rh", "Rh", "P", "P", "P", "P", "P", "Rh", "Rh", "Rh", "Rh", "Rh", "Rh", "Rh", "Rh", "Rh", "Si", "Si", "Si", "Si", "Si", "Si", "Si", "Si", "Si", "C", "C", "C", "C", "C", "C", "C", "C", "C", "Si", "Si", "Si", "Si", "Si", "Si", "Si", "Si", "Si", "C", "C", "C", "C", "C", "C", "C", "C", "C", "Si", "Si", "Si", "Si", "Si", "Si", "Si", "Si", "Si", "C", "C", "C", "C", "C", "C", "C", "C", "C", "Si", "Si", "Si", "Si", "Si", "Si", "Si", "Si", "Si", "C", "C", "C", "C", "C", "C", "C", "C", "C", "Si", "Si", "Si", "Si", "Si", "Si", "Si", "Si", "Si", "C", "C", "C", "C", "C", "C", "C", "C", "C", "Si", "Si", "Si", "Si", "Si", "Si", "Si", "Si", "Si", "C", "C", "C", "C", "C", "C", "C", "C", "C", "Si", "Si", "Si", "Si", "Si", "Si", "Si", "Si", "Si", "C", "C", "C", "C", "C", "C", "C", "C", "C", "Si", "Si", "Si", "Si", "Si", "Si", "Si", "Si", "Si", "C", "C", "C", "C", "C", "C", "C", "C", "C", "Si", "Si", "Si", "Si", "Si", "Si", "Si", "Si", "Si", "C", "C", "C", "C", "C", "C", "C", "C", "C", "Si", "Si", "Si", "Si", "Si", "Si", "Si", "Si", "Si", "Rh", "Rh", "Rh", "Rh", "Rh", "Rh", "Rh", "Rh", "Rh", "P", "P", "P", "P", "P", "Rh", "Rh", "Rh", "Rh", "Rh", "Rh", "Rh", "Rh", "Rh", "Rh", "P", "P", "P", "P", "P", "Rh", "Rh", "Rh", "Rh", "Rh", "Rh", "Rh", "Rh", "Rh", "Rh", "P", "P", "P", "P", "P"], "cartesian_positions_angstrom": [[-1.366, 2.613, -16.697], [-12.411, -0.032, -16.633], [-9.626, -0.052, -16.546], [-4.108, 2.597, -16.609], [-4.072, -0.07, -16.62], [-6.84, -0.079, -16.546], [-6.865, 2.584, -16.537], [-9.648, 2.614, -16.5], [-12.413, 2.612, -16.531], [-1.354, -0.069, -16.593], [0.015, 1.367, -15.441], [-8.25, -1.363, -15.274], [-5.416, 1.246, -15.29], [-11.04, 1.208, -15.284], [-2.706, 3.834, -15.287], [-3.415, 0.169, -13.831], [-1.449, 2.269, -13.836], [-9.345, 0.192, -13.725], [-10.574, 2.878, -13.708], [-7.376, 2.477, -13.694], [-6.43, -0.197, -13.705], [-12.442, -0.003, -13.706], [-4.401, 2.81, -13.714], [-13.531, 2.598, -13.688], [-8.965, -1.708, -12.302], [-1.567, 0.522, -12.316], [-10.911, 1.028, -12.271], [-4.869, 0.955, -12.282], [-2.8, 3.686, -12.28], [-0.252, 3.538, -12.245], [-12.178, -1.738, -12.213], [-5.992, 3.47, -12.171], [-7.784, 0.818, -12.152], [-9.186, -1.761, -10.415], [-1.545, 0.854, -10.428], [-10.789, 0.916, -10.406], [-4.65, 0.887, -10.411], [-3.068, 3.553, -10.399], [-12.294, -1.768, -10.372], [-0.022, 3.531, -10.376], [-6.131, 3.546, -10.332], [-7.705, 0.886, -10.318], [-3.079, 1.768, -9.807], [-10.746, -0.873, -9.777], [-0.02, 1.76, -9.77], [-9.246, 1.797, -9.75], [-12.333, 1.773, -9.756], [-4.592, 4.442, -9.751], [-1.546, 4.43, -9.729], [-7.676, -0.894, -9.713], [-6.157, 1.77, -9.711], [-3.079, 1.771, -7.906], [-10.761, -0.883, -7.893], [-0.006, 1.767, -7.886], [-9.238, 1.785, -7.874], [-12.316, 1.776, -7.88], [-4.607, -0.885, -7.873], [-1.54, 4.439, -7.859], [-7.687, -0.891, -7.85], [-6.154, 1.772, -7.849], [-12.311, -0.003, -7.244], [-1.544, 2.658, -7.24], [-10.776, 2.668, -7.237], [-4.607, 2.663, -7.234], [-3.074, 0.004, -7.232], [-9.232, 0.005, -7.23], [-0.005, 5.327, -7.228], [-7.695, 2.662, -7.217], [-6.146, -0.005, -7.217], [-12.309, -0.001, -5.354], [-9.233, 0.001, -5.346], [-10.772, 2.667, -5.35], [-6.152, -0.002, -5.338], [-7.694, 2.662, -5.338], [-3.078, 0.002, -5.345], [-4.612, 2.665, -5.347], [-0.001, -0.001, -5.344], [-1.54, 2.661, -5.35], [-0.001, 1.775, -4.717], [-10.772, -0.887, -4.716], [-12.308, 1.776, -4.717], [-7.693, -0.888, -4.712], [-9.233, 1.777, -4.713], [-4.613, 4.44, -4.713], [-6.151, 1.776, -4.713], [-1.54, 4.439, -4.717], [-3.076, 1.776, -4.714], [0.0, 1.776, -2.831], [-10.768, -0.888, -2.831], [-12.307, 1.776, -2.831], [-7.692, -0.888, -2.831], [-9.23, 1.776, -2.831], [-4.615, 4.441, -2.831], [-6.153, 1.776, -2.831], [-1.538, 4.441, -2.831], [-3.077, 1.776, -2.831], [-1.538, 0.888, -2.204], [-12.307, -1.776, -2.204], [0.0, 3.553, -2.204], [-9.23, -1.776, -2.204], [-10.768, 0.888, -2.204], [-6.153, 3.553, -2.204], [-7.692, 0.888, -2.204], [-3.077, 3.553, -2.204], [-4.615, 0.888, -2.204], [-1.538, 0.888, -0.317], [-12.307, -1.776, -0.317], [0.0, 3.553, -0.317], [-9.23, -1.776, -0.317], [-10.768, 0.888, -0.317], [-6.153, 3.553, -0.317], [-7.692, 0.888, -0.317], [-3.077, 3.553, -0.317], [-4.615, 0.888, -0.317], [-12.307, 0.0, 0.314], [-9.23, 0.0, 0.314], [-10.768, 2.664, 0.314], [-6.153, 0.0, 0.314], [-7.692, 2.664, 0.314], [-3.077, 0.0, 0.314], [-4.615, 2.664, 0.314], [0.0, 0.0, 0.314], [-1.538, 2.664, 0.314], [-12.307, 0.0, 2.206], [-9.23, 0.0, 2.206], [-10.768, 2.664, 2.206], [-6.153, 0.0, 2.206], [-7.692, 2.664, 2.206], [-3.077, 0.0, 2.206], [-4.615, 2.664, 2.206], [0.0, 0.0, 2.206], [-1.538, 2.664, 2.206], [-1.538, 0.888, 2.831], [-12.307, -1.776, 2.831], [0.0, 3.553, 2.831], [-9.23, -1.776, 2.831], [-10.768, 0.888, 2.831], [-6.153, 3.553, 2.831], [-7.692, 0.888, 2.831], [-3.077, 3.553, 2.831], [-4.615, 0.888, 2.831], [-1.538, 0.881, 4.731], [-12.31, -1.78, 4.724], [0.0, 3.548, 4.735], [-9.23, -1.764, 4.715], [-10.773, 0.891, 4.722], [-6.149, 3.556, 4.722], [-7.692, 0.901, 4.715], [-3.077, 3.548, 4.735], [-4.612, 0.884, 4.724], [0.0, 1.768, 5.349], [-10.774, -0.888, 5.338], [-12.306, 1.776, 5.353], [-7.686, -0.873, 5.329], [-9.236, 1.791, 5.329], [-4.616, 4.44, 5.354], [-6.148, 1.777, 5.338], [-1.539, 4.434, 5.356], [-3.077, 1.768, 5.349], [-7.685, -0.86, 7.21], [-9.236, 1.804, 7.211], [-6.144, 1.779, 7.23], [-10.777, -0.885, 7.23], [-13.844, -0.906, 7.256], [-12.299, 1.775, 7.264], [-3.078, 1.758, 7.256], [-4.622, 4.44, 7.264], [-1.538, 4.426, 7.271], [-7.685, 2.69, 7.805], [-9.235, 0.025, 7.805], [-6.161, 0.016, 7.878], [-10.76, 2.68, 7.877], [-1.538, 2.636, 7.862], [-13.835, 2.648, 7.88], [-3.087, -0.016, 7.881], [-12.305, -0.005, 7.872], [-4.617, 2.659, 7.874], [-7.676, 2.72, 9.666], [-9.247, 0.055, 9.667], [-1.541, 2.605, 9.763], [-6.194, 0.019, 9.824], [-10.73, 2.685, 9.822], [-13.826, 2.625, 9.817], [-3.1, -0.039, 9.82], [-12.312, -0.018, 9.794], [-4.614, 2.646, 9.797], [-7.776, -0.865, 10.365], [-9.144, 1.799, 10.364], [-1.54, 4.385, 10.366], [-10.71, -0.823, 10.422], [-6.214, 1.838, 10.43], [-13.822, -0.916, 10.425], [-3.102, 1.748, 10.428], [-4.667, 4.41, 10.463], [-12.255, 1.745, 10.459], [-1.536, 2.616, 12.066], [-0.014, 5.262, 12.187], [-3.049, -0.074, 12.201], [-5.944, 0.167, 12.264], [-10.958, 2.833, 12.245], [-11.576, 0.229, 12.415], [-5.322, 2.889, 12.422], [-8.754, -0.705, 12.471], [-8.14, 1.962, 12.461], [-9.841, 1.176, 13.688], [-7.054, 3.843, 13.696], [-12.54, -1.418, 13.653], [-4.365, 1.24, 13.668], [-1.534, 4.108, 13.74], [-0.13, 2.646, 14.879], [-2.932, 2.642, 14.893], [-5.721, -0.073, 15.031], [-11.182, 2.594, 15.005], [-0.115, 5.325, 14.992], [-2.948, -0.01, 15.013], [-11.213, -0.073, 15.117], [-5.691, 2.588, 15.125], [-8.451, 2.616, 15.129], [-8.451, -0.048, 15.136], [-1.53, 1.342, 16.34], [-12.598, 1.294, 16.388], [-7.079, 1.286, 16.487], [-4.308, 3.946, 16.409], [-9.822, -1.382, 16.477], [-11.218, -0.035, 17.841], [-8.452, 2.618, 17.88], [-2.919, 2.618, 17.742], [-0.153, 5.309, 17.726], [-5.68, -0.052, 17.818], [-0.15, 2.643, 17.73], [-11.225, 2.62, 17.786], [-5.684, 2.618, 17.856], [-2.917, -0.037, 17.76], [-8.443, -0.05, 17.887], [-1.546, 3.943, 19.103], [-12.623, -1.337, 19.132], [-7.049, 3.962, 19.229], [-4.297, 1.282, 19.172], [-9.831, 1.277, 19.21]]}, "structure_relaxed_in_r2scan": {"lattice_angstrom": [[0.0, 5.329, 0.0], [-13.845, -2.664, 0.0], [1.185, 2.655, 37.172]], "species": ["Rh", "Rh", "Rh", "Rh", "Rh", "Rh", "Rh", "Rh", "Rh", "Rh", "P", "P", "P", "P", "P", "Rh", "Rh", "Rh", "Rh", "Rh", "Rh", "Rh", "Rh", "Rh", "Si", "Si", "Si", "Si", "Si", "Si", "Si", "Si", "Si", "C", "C", "C", "C", "C", "C", "C", "C", "C", "Si", "Si", "Si", "Si", "Si", "Si", "Si", "Si", "Si", "C", "C", "C", "C", "C", "C", "C", "C", "C", "Si", "Si", "Si", "Si", "Si", "Si", "Si", "Si", "Si", "C", "C", "C", "C", "C", "C", "C", "C", "C", "Si", "Si", "Si", "Si", "Si", "Si", "Si", "Si", "Si", "C", "C", "C", "C", "C", "C", "C", "C", "C", "Si", "Si", "Si", "Si", "Si", "Si", "Si", "Si", "Si", "C", "C", "C", "C", "C", "C", "C", "C", "C", "Si", "Si", "Si", "Si", "Si", "Si", "Si", "Si", "Si", "C", "C", "C", "C", "C", "C", "C", "C", "C", "Si", "Si", "Si", "Si", "Si", "Si", "Si", "Si", "Si", "C", "C", "C", "C", "C", "C", "C", "C", "C", "Si", "Si", "Si", "Si", "Si", "Si", "Si", "Si", "Si", "C", "C", "C", "C", "C", "C", "C", "C", "C", "Si", "Si", "Si", "Si", "Si", "Si", "Si", "Si", "Si", "C", "C", "C", "C", "C", "C", "C", "C", "C", "Si", "Si", "Si", "Si", "Si", "Si", "Si", "Si", "Si", "Rh", "Rh", "Rh", "Rh", "Rh", "Rh", "Rh", "Rh", "Rh", "P", "P", "P", "P", "P", "Rh", "Rh", "Rh", "Rh", "Rh", "Rh", "Rh", "Rh", "Rh", "Rh", "P", "P", "P", "P", "P", "Rh", "Rh", "Rh", "Rh", "Rh", "Rh", "Rh", "Rh", "Rh", "Rh", "P", "P", "P", "P", "P"], "cartesian_positions_angstrom": [[-1.365, 2.617, -16.701], [-12.407, -0.038, -16.654], [-9.62, -0.049, -16.574], [-4.109, 2.603, -16.603], [-4.07, -0.066, -16.628], [-6.83, -0.072, -16.56], [-6.877, 2.59, -16.546], [-9.664, 2.614, -16.516], [-12.419, 2.608, -16.561], [-1.356, -0.065, -16.594], [0.021, 1.37, -15.461], [-8.257, -1.361, -15.316], [-5.411, 1.252, -15.308], [-11.045, 1.201, -15.317], [-2.701, 3.843, -15.291], [-3.377, 0.18, -13.814], [-1.44, 2.318, -13.836], [-9.341, 0.136, -13.731], [-10.604, 2.803, -13.693], [-7.428, 2.528, -13.701], [-6.413, -0.146, -13.724], [-12.415, 0.022, -13.73], [-4.421, 2.814, -13.714], [-13.562, 2.635, -13.697], [-9.033, -1.728, -12.284], [-1.55, 0.558, -12.315], [-10.874, 0.989, -12.256], [-4.832, 0.956, -12.284], [-2.812, 3.696, -12.286], [-0.226, 3.563, -12.257], [-12.185, -1.727, -12.231], [-6.03, 3.505, -12.197], [-7.781, 0.841, -12.184], [-9.193, -1.766, -10.393], [-1.544, 0.855, -10.418], [-10.782, 0.905, -10.387], [-4.647, 0.886, -10.406], [-3.065, 3.554, -10.396], [-12.294, -1.772, -10.374], [-0.02, 3.536, -10.377], [-6.135, 3.543, -10.343], [-7.705, 0.881, -10.334], [-3.077, 1.77, -9.809], [-10.751, -0.88, -9.767], [-0.015, 1.763, -9.778], [-9.24, 1.79, -9.749], [-12.328, 1.771, -9.761], [-4.596, 4.438, -9.761], [-1.543, 4.429, -9.735], [-7.677, -0.894, -9.723], [-6.158, 1.77, -9.724], [-3.078, 1.772, -7.9], [-10.762, -0.886, -7.879], [-0.004, 1.767, -7.883], [-9.235, 1.78, -7.866], [-12.314, 1.777, -7.875], [-4.607, -0.884, -7.872], [-1.538, 4.438, -7.857], [-7.686, -0.891, -7.849], [-6.154, 1.772, -7.852], [-12.312, -0.003, -7.247], [-1.541, 2.658, -7.245], [-10.774, 2.666, -7.237], [-4.607, 2.664, -7.241], [-3.073, 0.003, -7.237], [-9.23, 0.001, -7.231], [-0.004, 5.328, -7.233], [-7.693, 2.662, -7.223], [-6.145, -0.004, -7.224], [-12.308, -0.002, -5.351], [-9.231, 0.0, -5.342], [-10.771, 2.665, -5.346], [-6.15, -0.003, -5.338], [-7.693, 2.662, -5.337], [-3.076, 0.002, -5.344], [-4.611, 2.664, -5.347], [0.0, -0.001, -5.343], [-1.539, 2.661, -5.349], [-0.001, 1.775, -4.719], [-10.771, -0.888, -4.718], [-12.309, 1.775, -4.718], [-7.692, -0.889, -4.715], [-9.233, 1.776, -4.715], [-4.611, 4.44, -4.716], [-6.15, 1.775, -4.716], [-1.538, 4.439, -4.72], [-3.075, 1.776, -4.717], [0.0, 1.776, -2.831], [-10.768, -0.888, -2.831], [-12.307, 1.776, -2.831], [-7.692, -0.888, -2.831], [-9.23, 1.776, -2.831], [-4.615, 4.441, -2.831], [-6.153, 1.776, -2.831], [-1.538, 4.441, -2.831], [-3.077, 1.776, -2.831], [-1.538, 0.888, -2.204], [-12.307, -1.776, -2.204], [0.0, 3.553, -2.204], [-9.23, -1.776, -2.204], [-10.768, 0.888, -2.204], [-6.153, 3.553, -2.204], [-7.692, 0.888, -2.204], [-3.077, 3.553, -2.204], [-4.615, 0.888, -2.204], [-1.538, 0.888, -0.317], [-12.307, -1.776, -0.317], [0.0, 3.553, -0.317], [-9.23, -1.776, -0.317], [-10.768, 0.888, -0.317], [-6.153, 3.553, -0.317], [-7.692, 0.888, -0.317], [-3.077, 3.553, -0.317], [-4.615, 0.888, -0.317], [-12.307, 0.0, 0.314], [-9.23, 0.0, 0.314], [-10.768, 2.664, 0.314], [-6.153, 0.0, 0.314], [-7.692, 2.664, 0.314], [-3.077, 0.0, 0.314], [-4.615, 2.664, 0.314], [0.0, 0.0, 0.314], [-1.538, 2.664, 0.314], [-12.307, 0.0, 2.206], [-9.23, 0.0, 2.206], [-10.768, 2.664, 2.206], [-6.153, 0.0, 2.206], [-7.692, 2.664, 2.206], [-3.077, 0.0, 2.206], [-4.615, 2.664, 2.206], [0.0, 0.0, 2.206], [-1.538, 2.664, 2.206], [-1.538, 0.888, 2.831], [-12.307, -1.776, 2.831], [0.0, 3.553, 2.831], [-9.23, -1.776, 2.831], [-10.768, 0.888, 2.831], [-6.153, 3.553, 2.831], [-7.692, 0.888, 2.831], [-3.077, 3.553, 2.831], [-4.615, 0.888, 2.831], [-1.54, 0.888, 4.73], [-12.31, -1.776, 4.722], [-0.0, 3.554, 4.733], [-9.231, -1.762, 4.71], [-10.772, 0.894, 4.718], [-6.151, 3.558, 4.718], [-7.692, 0.903, 4.71], [-3.078, 3.553, 4.733], [-4.613, 0.888, 4.722], [0.002, 1.774, 5.353], [-10.772, -0.884, 5.342], [-12.303, 1.78, 5.356], [-7.689, -0.87, 5.33], [-9.234, 1.794, 5.331], [-4.62, 4.444, 5.357], [-6.15, 1.781, 5.342], [-1.539, 4.442, 5.359], [-3.081, 1.774, 5.354], [-7.692, -0.856, 7.202], [-9.232, 1.809, 7.204], [-6.147, 1.786, 7.227], [-10.776, -0.879, 7.227], [-13.842, -0.893, 7.254], [-12.298, 1.783, 7.262], [-3.084, 1.772, 7.257], [-4.625, 4.446, 7.262], [-1.54, 4.438, 7.269], [-7.686, 2.698, 7.818], [-9.236, 0.033, 7.819], [-6.171, 0.021, 7.883], [-10.752, 2.686, 7.887], [-1.54, 2.647, 7.864], [-13.832, 2.659, 7.882], [-3.093, -0.005, 7.884], [-12.298, 0.004, 7.883], [-4.628, 2.668, 7.89], [-7.674, 2.739, 9.663], [-9.249, 0.074, 9.666], [-1.541, 2.626, 9.742], [-6.205, 0.026, 9.792], [-10.719, 2.692, 9.8], [-13.821, 2.642, 9.796], [-3.107, -0.021, 9.801], [-12.31, -0.012, 9.795], [-4.619, 2.654, 9.808], [-7.79, -0.853, 10.382], [-9.129, 1.812, 10.386], [-1.541, 4.407, 10.34], [-10.695, -0.818, 10.444], [-6.237, 1.834, 10.451], [-13.829, -0.902, 10.407], [-3.097, 1.764, 10.412], [-4.68, 4.434, 10.467], [-12.247, 1.763, 10.46], [-1.539, 2.647, 11.998], [-0.038, 5.286, 12.159], [-3.018, -0.052, 12.18], [-5.904, 0.162, 12.294], [-10.987, 2.833, 12.252], [-11.647, 0.238, 12.394], [-5.245, 2.888, 12.393], [-8.806, -0.769, 12.492], [-8.072, 1.895, 12.484], [-9.854, 1.143, 13.613], [-7.028, 3.808, 13.623], [-12.538, -1.462, 13.645], [-4.361, 1.194, 13.67], [-1.537, 4.09, 13.725], [-0.13, 2.617, 14.834], [-2.922, 2.61, 14.849], [-5.709, -0.137, 15.034], [-11.189, 2.53, 14.988], [-0.121, 5.298, 14.978], [-2.938, -0.038, 15.014], [-11.203, -0.128, 15.075], [-5.69, 2.534, 15.085], [-8.457, 2.624, 15.098], [-8.439, -0.04, 15.108], [-1.525, 1.315, 16.338], [-12.603, 1.257, 16.371], [-7.076, 1.262, 16.468], [-4.3, 3.906, 16.403], [-9.819, -1.408, 16.456], [-11.219, -0.066, 17.819], [-8.451, 2.593, 17.855], [-2.916, 2.584, 17.726], [-0.148, 5.284, 17.725], [-5.676, -0.078, 17.812], [-0.145, 2.617, 17.715], [-11.225, 2.592, 17.763], [-5.682, 2.591, 17.841], [-2.908, -0.072, 17.772], [-8.445, -0.072, 17.861], [-1.539, 3.907, 19.106], [-12.626, -1.364, 19.123], [-7.057, 3.944, 19.212], [-4.29, 1.25, 19.164], [-9.834, 1.249, 19.189]]}}, {"contact_face": "(111)", "contact_strains_percent": [4.5, 4.5], "area_angstrom2": 57.4, "formula": "C56P16Rh34Si63", "electron_barrier_eV": 1.08, "hole_barrier_eV": 1.83, "interface_energy_J_per_m2": 1.38, "rough_electron_barrier_at_the_opposite_face_eV": 0.93, "k_mesh": [4, 4, 1], "largest_force_eV_per_angstrom": 0.086, "relaxation_settled": true, "thickest_mixed_layer_angstrom": 0.0, "contact_atoms": 50, "contact_atoms_over_3.6_angstrom_from_the_semiconductors": 31, "structure_from_the_learned_potential": {"lattice_angstrom": [[-1.538, 7.993, 0.0], [-6.153, -5.329, 0.0], [-3.01, -0.046, 35.15]], "species": ["Rh", "Rh", "Rh", "Rh", "P", "P", "P", "P", "Rh", "Rh", "Rh", "Rh", "Rh", "Rh", "Rh", "Si", "Si", "Si", "Si", "Si", "Si", "Si", "C", "C", "C", "C", "C", "C", "C", "Si", "Si", "Si", "Si", "Si", "Si", "Si", "C", "C", "C", "C", "C", "C", "C", "Si", "Si", "Si", "Si", "Si", "Si", "Si", "C", "C", "C", "C", "C", "C", "C", "Si", "Si", "Si", "Si", "Si", "Si", "Si", "C", "C", "C", "C", "C", "C", "C", "Si", "Si", "Si", "Si", "Si", "Si", "Si", "C", "C", "C", "C", "C", "C", "C", "Si", "Si", "Si", "Si", "Si", "Si", "Si", "C", "C", "C", "C", "C", "C", "C", "Si", "Si", "Si", "Si", "Si", "Si", "Si", "C", "C", "C", "C", "C", "C", "C", "Si", "Si", "Si", "Si", "Si", "Si", "Si", "C", "C", "C", "C", "C", "C", "C", "Si", "Si", "Si", "Si", "Si", "Si", "Si", "Rh", "Rh", "Rh", "Rh", "P", "P", "P", "P", "Rh", "Rh", "Rh", "Rh", "Rh", "Rh", "Rh", "P", "P", "P", "P", "Rh", "Rh", "Rh", "Rh", "Rh", "Rh", "Rh", "Rh", "P", "P", "P", "P", "Rh", "Rh", "Rh", "Rh"], "cartesian_positions_angstrom": [[-3.228, 2.675, -13.842], [-2.306, -1.326, -13.842], [-5.465, -3.858, -13.815], [-6.219, 0.038, -13.73], [-3.797, 0.367, -13.28], [-1.581, 7.324, -13.259], [-1.015, 3.123, -13.256], [-4.68, 4.478, -13.094], [-1.637, 0.938, -12.375], [-6.131, 3.542, -11.166], [-3.104, -1.794, -11.16], [-6.248, -1.916, -11.154], [-3.056, 3.56, -11.163], [-1.613, 6.392, -11.146], [-4.468, 0.866, -11.141], [-6.35, -3.743, -9.766], [-2.825, 1.691, -9.766], [-1.61, -0.622, -9.757], [-1.53, 4.514, -9.741], [-6.105, 1.746, -9.726], [-4.672, -0.924, -9.728], [-4.602, 4.431, -9.712], [-6.155, -3.567, -7.879], [-3.065, 1.781, -7.878], [-1.552, -0.881, -7.874], [-1.536, 4.448, -7.867], [-4.614, 4.439, -7.86], [-6.151, 1.773, -7.857], [-4.623, -0.892, -7.859], [-3.076, 5.341, -7.243], [-4.627, -2.674, -7.243], [-4.604, 2.657, -7.241], [-1.532, 2.662, -7.238], [-0.008, -0.004, -7.232], [-3.079, 0.007, -7.233], [-6.155, -0.0, -7.224], [-4.618, -2.668, -5.351], [-6.155, -0.0, -5.341], [-3.082, 0.001, -5.343], [-4.613, 2.664, -5.35], [-0.001, -0.003, -5.343], [-1.537, 2.667, -5.346], [-3.078, 5.331, -5.352], [-6.155, -3.554, -4.715], [-1.541, 4.441, -4.714], [-4.616, -0.89, -4.714], [-6.153, 1.777, -4.714], [-1.541, -0.887, -4.715], [-3.076, 1.777, -4.715], [-4.616, 4.441, -4.718], [-6.153, -3.553, -2.831], [-1.538, 4.441, -2.831], [-4.615, -0.888, -2.831], [-6.153, 1.776, -2.831], [-1.538, -0.888, -2.831], [-3.077, 1.776, -2.831], [-4.615, 4.441, -2.831], [-1.538, 0.888, -2.204], [-3.077, 3.553, -2.204], [-6.153, -1.776, -2.204], [-1.538, 6.217, -2.204], [-3.077, -1.776, -2.204], [-4.615, 0.888, -2.204], [-6.153, 3.553, -2.204], [-1.538, 0.888, -0.317], [-3.077, 3.553, -0.317], [-6.153, -1.776, -0.317], [-1.538, 6.217, -0.317], [-3.077, -1.776, -0.317], [-4.615, 0.888, -0.317], [-6.153, 3.553, -0.317], [-4.615, -2.664, 0.314], [-6.153, 0.0, 0.314], [-3.077, 0.0, 0.314], [-4.615, 2.664, 0.314], [0.0, 0.0, 0.314], [-1.538, 2.664, 0.314], [-3.077, 5.329, 0.314], [-4.615, -2.664, 2.206], [-6.153, 0.0, 2.206], [-3.077, 0.0, 2.206], [-4.615, 2.664, 2.206], [0.0, 0.0, 2.206], [-1.538, 2.664, 2.206], [-3.077, 5.329, 2.206], [-1.538, 0.888, 2.831], [-3.077, 3.553, 2.831], [-6.153, -1.776, 2.831], [-1.538, 6.217, 2.831], [-3.077, -1.776, 2.831], [-4.615, 0.888, 2.831], [-6.153, 3.553, 2.831], [-1.538, 0.901, 4.719], [-3.077, 3.552, 4.721], [-6.144, -1.782, 4.719], [-1.536, 6.218, 4.721], [-3.078, -1.774, 4.721], [-4.615, 0.889, 4.733], [-6.163, 3.548, 4.718], [-6.153, -3.552, 5.36], [-1.525, 4.433, 5.33], [-4.614, -0.89, 5.359], [-6.156, 1.777, 5.359], [-1.537, -0.872, 5.33], [-3.076, 1.778, 5.359], [-4.629, 4.434, 5.33], [-1.537, -0.861, 7.209], [-1.518, 4.428, 7.209], [-4.637, 4.432, 7.21], [-4.622, -0.891, 7.262], [-6.154, 1.786, 7.264], [-3.07, 1.775, 7.263], [-6.154, -3.551, 7.272], [-3.076, 5.331, 7.709], [-6.159, 0.012, 7.884], [-3.083, -0.008, 7.884], [-4.604, 2.666, 7.885], [-1.536, 2.668, 7.898], [-4.616, -2.666, 7.897], [-7.694, 2.668, 7.898], [-3.078, 5.331, 9.517], [-6.184, 0.044, 9.799], [-3.099, -0.045, 9.799], [-4.566, 2.672, 9.8], [-4.608, -2.678, 9.839], [-1.53, 2.681, 9.841], [-0.018, 0.003, 9.84], [-1.617, 4.508, 10.323], [-1.556, -0.986, 10.325], [-4.521, 4.478, 10.325], [-6.154, -3.55, 10.488], [-3.048, 1.72, 10.49], [-6.118, 1.834, 10.492], [-4.681, -0.882, 10.491], [-3.077, 5.334, 12.213], [-2.882, 1.298, 12.774], [-5.132, -0.822, 12.774], [-5.834, 2.186, 12.777], [-6.154, -3.548, 12.851], [-3.82, 3.3, 12.998], [-7.098, 0.373, 13.0], [-2.927, -1.004, 13.001], [-3.911, -3.132, 13.637], [-0.757, -0.375, 13.637], [-1.489, 3.511, 13.639], [-6.156, -3.551, 15.204], [-3.856, 3.087, 15.248], [-6.903, 0.45, 15.25], [-3.091, -0.869, 15.25], [-4.616, 0.892, 15.936], [-1.531, 3.537, 15.965], [-3.87, -3.105, 15.964], [-0.763, -0.418, 15.964], [-3.08, 5.329, 16.737], [-6.161, 2.676, 16.688], [-2.3, 1.334, 16.693], [-5.392, -1.34, 16.688], [-4.617, 0.89, 18.23], [-1.536, 3.533, 18.254], [-3.873, -3.101, 18.256], [-0.758, -0.423, 18.253], [-5.39, -1.353, 18.978], [-2.289, 1.348, 18.991], [-6.176, 2.687, 18.977], [-3.082, 5.332, 19.056], [-3.869, 3.122, 19.667], [-6.929, 0.426, 19.654], [-3.056, -0.875, 19.668], [-6.165, -3.55, 19.76]]}, "structure_relaxed_in_r2scan": {"lattice_angstrom": [[-1.538, 7.993, 0.0], [-6.153, -5.329, 0.0], [-2.998, -0.05, 35.085]], "species": ["Rh", "Rh", "Rh", "Rh", "P", "P", "P", "P", "Rh", "Rh", "Rh", "Rh", "Rh", "Rh", "Rh", "Si", "Si", "Si", "Si", "Si", "Si", "Si", "C", "C", "C", "C", "C", "C", "C", "Si", "Si", "Si", "Si", "Si", "Si", "Si", "C", "C", "C", "C", "C", "C", "C", "Si", "Si", "Si", "Si", "Si", "Si", "Si", "C", "C", "C", "C", "C", "C", "C", "Si", "Si", "Si", "Si", "Si", "Si", "Si", "C", "C", "C", "C", "C", "C", "C", "Si", "Si", "Si", "Si", "Si", "Si", "Si", "C", "C", "C", "C", "C", "C", "C", "Si", "Si", "Si", "Si", "Si", "Si", "Si", "C", "C", "C", "C", "C", "C", "C", "Si", "Si", "Si", "Si", "Si", "Si", "Si", "C", "C", "C", "C", "C", "C", "C", "Si", "Si", "Si", "Si", "Si", "Si", "Si", "C", "C", "C", "C", "C", "C", "C", "Si", "Si", "Si", "Si", "Si", "Si", "Si", "Rh", "Rh", "Rh", "Rh", "P", "P", "P", "P", "Rh", "Rh", "Rh", "Rh", "Rh", "Rh", "Rh", "P", "P", "P", "P", "Rh", "Rh", "Rh", "Rh", "Rh", "Rh", "Rh", "Rh", "P", "P", "P", "P", "Rh", "Rh", "Rh", "Rh"], "cartesian_positions_angstrom": [[-3.219, 2.72, -13.819], [-2.325, -1.294, -13.811], [-5.48, -3.835, -13.785], [-6.236, 0.026, -13.675], [-3.774, 0.438, -13.267], [-1.63, 7.372, -13.232], [-1.008, 3.137, -13.247], [-4.693, 4.499, -13.063], [-1.652, 0.968, -12.328], [-6.147, 3.528, -11.185], [-3.092, -1.783, -11.162], [-6.227, -1.938, -11.162], [-3.022, 3.551, -11.168], [-1.627, 6.389, -11.158], [-4.482, 0.889, -11.151], [-6.315, -3.744, -9.762], [-2.855, 1.711, -9.762], [-1.616, -0.659, -9.744], [-1.502, 4.501, -9.751], [-6.126, 1.744, -9.733], [-4.662, -0.906, -9.743], [-4.596, 4.421, -9.743], [-6.158, -3.576, -7.87], [-3.059, 1.776, -7.868], [-1.551, -0.876, -7.859], [-1.531, 4.447, -7.87], [-4.612, 4.435, -7.878], [-6.15, 1.771, -7.858], [-4.621, -0.893, -7.865], [-3.076, 5.336, -7.254], [-4.622, -2.675, -7.256], [-4.604, 2.657, -7.25], [-1.531, 2.664, -7.234], [-0.003, -0.008, -7.223], [-3.081, 0.002, -7.225], [-6.152, -0.002, -7.227], [-4.615, -2.669, -5.355], [-6.152, -0.002, -5.339], [-3.08, -0.0, -5.336], [-4.612, 2.663, -5.352], [0.001, -0.005, -5.335], [-1.534, 2.666, -5.341], [-3.077, 5.328, -5.354], [-6.151, -3.554, -4.717], [-1.539, 4.442, -4.717], [-4.616, -0.893, -4.717], [-6.15, 1.775, -4.716], [-1.54, -0.891, -4.716], [-3.076, 1.777, -4.717], [-4.614, 4.439, -4.723], [-6.153, -3.553, -2.831], [-1.538, 4.441, -2.831], [-4.615, -0.888, -2.831], [-6.153, 1.776, -2.831], [-1.538, -0.888, -2.831], [-3.077, 1.776, -2.831], [-4.615, 4.441, -2.831], [-1.538, 0.888, -2.204], [-3.077, 3.553, -2.204], [-6.153, -1.776, -2.204], [-1.538, 6.217, -2.204], [-3.077, -1.776, -2.204], [-4.615, 0.888, -2.204], [-6.153, 3.553, -2.204], [-1.538, 0.888, -0.317], [-3.077, 3.553, -0.317], [-6.153, -1.776, -0.317], [-1.538, 6.217, -0.317], [-3.077, -1.776, -0.317], [-4.615, 0.888, -0.317], [-6.153, 3.553, -0.317], [-4.615, -2.664, 0.314], [-6.153, 0.0, 0.314], [-3.077, 0.0, 0.314], [-4.615, 2.664, 0.314], [0.0, 0.0, 0.314], [-1.538, 2.664, 0.314], [-3.077, 5.329, 0.314], [-4.615, -2.664, 2.206], [-6.153, 0.0, 2.206], [-3.077, 0.0, 2.206], [-4.615, 2.664, 2.206], [0.0, 0.0, 2.206], [-1.538, 2.664, 2.206], [-3.077, 5.329, 2.206], [-1.538, 0.888, 2.831], [-3.077, 3.553, 2.831], [-6.153, -1.776, 2.831], [-1.538, 6.217, 2.831], [-3.077, -1.776, 2.831], [-4.615, 0.888, 2.831], [-6.153, 3.553, 2.831], [-1.538, 0.898, 4.716], [-3.079, 3.551, 4.719], [-6.144, -1.782, 4.716], [-1.535, 6.216, 4.72], [-3.077, -1.774, 4.72], [-4.614, 0.888, 4.73], [-6.162, 3.547, 4.716], [-6.153, -3.553, 5.359], [-1.526, 4.43, 5.331], [-4.615, -0.89, 5.359], [-6.153, 1.777, 5.359], [-1.535, -0.874, 5.331], [-3.075, 1.776, 5.359], [-4.629, 4.435, 5.332], [-1.533, -0.866, 7.206], [-1.52, 4.426, 7.206], [-4.637, 4.432, 7.206], [-4.622, -0.891, 7.259], [-6.15, 1.784, 7.259], [-3.07, 1.77, 7.258], [-6.153, -3.553, 7.266], [-3.076, 5.328, 7.716], [-6.162, 0.011, 7.888], [-3.08, -0.014, 7.888], [-4.599, 2.666, 7.889], [-1.537, 2.664, 7.9], [-4.616, -2.665, 7.901], [-7.691, 2.664, 7.901], [-3.076, 5.327, 9.526], [-6.183, 0.037, 9.796], [-3.093, -0.047, 9.795], [-4.566, 2.671, 9.798], [-4.609, -2.675, 9.834], [-1.533, 2.674, 9.831], [-0.013, -0.003, 9.834], [-1.611, 4.495, 10.326], [-1.55, -0.983, 10.324], [-4.53, 4.476, 10.323], [-6.155, -3.555, 10.458], [-3.048, 1.717, 10.486], [-6.116, 1.828, 10.488], [-4.677, -0.881, 10.486], [-3.085, 5.321, 12.194], [-2.892, 1.298, 12.76], [-5.117, -0.796, 12.762], [-5.838, 2.172, 12.763], [-6.165, -3.565, 12.793], [-3.815, 3.293, 13.029], [-7.118, 0.372, 13.024], [-2.929, -1.029, 13.026], [-3.917, -3.15, 13.598], [-0.779, -0.39, 13.609], [-1.486, 3.517, 13.605], [-6.16, -3.555, 15.156], [-3.854, 3.105, 15.26], [-6.916, 0.444, 15.26], [-3.098, -0.878, 15.261], [-4.62, 0.894, 15.93], [-1.53, 3.536, 15.954], [-3.875, -3.109, 15.954], [-0.771, -0.422, 15.953], [-3.085, 5.337, 16.75], [-6.164, 2.687, 16.658], [-2.296, 1.35, 16.66], [-5.399, -1.357, 16.667], [-4.617, 0.881, 18.206], [-1.526, 3.55, 18.239], [-3.876, -3.092, 18.245], [-0.758, -0.394, 18.228], [-5.388, -1.343, 18.945], [-2.28, 1.361, 18.951], [-6.178, 2.698, 18.937], [-3.081, 5.344, 19.04], [-3.856, 3.13, 19.62], [-6.938, 0.451, 19.622], [-3.044, -0.87, 19.649], [-6.166, -3.533, 19.734]]}}], "notes_on_the_results": {"notes": ["the search could add or remove atoms at the chemical potentials given, as if from a reservoir, and the interface energy includes what that gained; had the two crystals been their only source, with pure elements left over, the same cells would give 2.11 J/m², or less if those elements reacted in turn"]}, "run_times": ["structure search with the learned potential PET-MAD, 4 runs (126 to 239 atoms): 742 to 1,443 s each on 16 vCPUs (AMD EPYC, Intel Xeon).", "r²SCAN relaxation in our DFT code, 2 runs (169 to 239 atoms): 225 to 777 s each on 16 vCPUs (Intel Xeon).", "r²SCAN single point in our DFT code (239 atoms): 2,013 s on 16 vCPUs (Intel Xeon).", "r²SCAN single point in our DFT code (169 atoms): 153 s on 16 vCPUs (Intel Xeon)."]}